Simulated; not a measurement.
{"formula": "BaZnCoF6", "space_group": "C2/c", "property": "effective masses", "method": {"name": "r²SCAN+U without spin–orbit coupling or phonons, as the bare bands' conductivity masses, averaged over each edge's carriers at 300 K", "program": "The DFT code and BoltzTraP2 26.3.1"}, "notes": ["A carrier's mass is the harmonic mean over directions.", "The distance to the next band is the least at one k-point, among the states within 0.1 eV of the edge.", "A density-of-states mass is that of one band with both spins which would hold as many carriers.", "The moments are held in their order, which a real crystal may have lost at 300 K. Another order, even of nearly the same energy, can halve or double a heavy mass.", "Values are capped at 50 mₑ. A heavier mass is only rough, and the interpolation's noise can make it far too light.", "These masses can depend strongly on the U, and with the same U two codes differed by a quarter in one of our tests. Real carriers in such a crystal may hop as small polarons, which are left out.", "Coordinates of k are in the reciprocal axes of the conventional cell.", "The remaining notes are on the crystal's structure and ground state.", "The crystal's structure is within 0.1 Å of space group P-31c.", "In our tests on five chlorides and bromides, the gap in r²SCAN with a U was up to 1.5 eV too narrow. We have tested no fluoride, whose gap may be several eV too narrow.", "r²SCAN+U can choose the wrong magnetic order, or give one to a crystal that really has none.", "With a U, an order of the d orbitals can distort a crystal far more than it really does."], "caution": "Some of these results are doubtful; see the notes after them.", "structure": {"cell": {"a": 5.361, "b": 9.357, "c": 11.15, "beta": 90.06}, "sites": [["Ba", "4a", 0, 0, 0], ["Zn", "4e", 0, 0.3345, 0.25], ["Co", "4e", 0, 0.6669, 0.25], ["F", "8f", 0.1158, 0.4994, 0.3541], ["F", "8f", 0.1855, 0.1888, 0.3522], ["F", "8f", 0.1883, 0.1879, 0.852]], "relaxed_in": "r²SCAN+U (U = 2.3 eV on Co)", "starting_structure": "a calculated one from the Alexandria database"}, "values": {"electron_mass_mₑ": "over 50", "electron_masses_by_direction_mₑ": {"at 4° from the normal to the bc plane": "over 50", "at 4° from c": "over 50", "along b": "over 50"}, "electron_density_of_states_mass_mₑ": 30, "effective_density_of_conduction_states_at_300_K_per_cm3": 4e+21, "conduction_bottom_at": "zone-boundary point k = (0.5, 0.5, 0)", "distance_to_the_next_conduction_band_of_its_spin_eV": 0.0, "distance_to_the_conduction_bottom_of_the_other_spin_eV": 0.14, "hole_mass_mₑ": "over 50", "hole_masses_by_direction_mₑ": {"along b": "over 50", "at 16° from [10−1]": "over 50", "at 23° from [101]": "over 50"}, "hole_density_of_states_mass_mₑ": 20, "effective_density_of_valence_states_at_300_K_per_cm3": 2.2e+21, "valence_top_at": "Γ", "distance_to_the_next_valence_band_of_its_spin_eV": 0.0, "distance_to_the_valence_top_of_the_other_spin_eV": 0.86}, "ground_state": {"method": "r²SCAN+U", "program": "dft", "energy_above_hull_meV_per_atom": 29, "magnetic_order": "ferromagnetic", "kind_of_order_is_decided_in_this_method": false}, "notes_on_the_results": {"notes": ["Electrons, whose edge lies at the zone-boundary point k = (0.5, 0.5, 0): 260 mₑ at 4° from the normal to the bc plane, 570 at 4° from c and 900 along b, with a harmonic mean of 450. Their density-of-states mass, that of one band with both spins which would hold as many carriers as all their valleys do, is 29.6 mₑ. At the edge's own wavevector, the next band of its spin lies 0.02 eV higher. Among the states within 0.1 eV of the edge, that vertical distance falls to zero. The other spin's edge lies about 0.14 eV higher.", "Holes, whose edge lies at Γ: 79 mₑ along b, 81 at 16° from [10−1] and 260 at 23° from [101], with a harmonic mean of 100. Their density-of-states mass, that of one band with both spins which would hold as many carriers as all their valleys do, is 19.6 mₑ. At the edge's own wavevector, the next band of its spin lies 0.05 eV lower. Among the states within 0.1 eV of the edge, that vertical distance falls to zero. The other spin's edge lies about 0.86 eV lower.", "HSE06 puts the conduction bottom at Γ, so the electrons' masses may differ from these.", "The interpolation failed our checks on a uniform k-mesh of 240 points, so these masses are from one of 605, with any finer points near the band edges.", "The remaining notes are on the crystal's structure and ground state.", "The crystal's relaxation began in space group P-31c with 18 atoms in the primitive cell, and didn't keep that symmetry.", "The magnetic order is undecided, since the lowest states are too close to rank with confidence."], "on_the_method": {"known_error": "We have no test on magnets or on bands as narrow as its electrons' and holes', whose masses depend strongly on the functional and the U, and whose real carriers often hop as small polarons."}}, "run_times": {"this_property": ["r²SCAN+U single point with band energies, 10 runs (18 atoms, 147 k-points, spin-polarised): from 27 s (bands at 46 k-points) to 56 s (bands at 320 k-points) on 16 vCPUs (AMD EPYC), summing to 6.6 min.", "BoltzTraP2, band interpolation and Boltzmann transport, 2 runs (18 atoms, 8 bands): 7 s (180 irreducible k-points) and 11 s (358 irreducible k-points) on 4 vCPUs.", "Together these used 1.8 vCPU-hours."]}}